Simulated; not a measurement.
{"formula": "Zr2FeGa8", "space_group": "P4/mmm", "property": "magnetocrystalline anisotropy and orbital moments", "method": {"name": "r²SCAN with spin–orbit coupling, in the projected form, by second variation, summed by tetrahedra", "program": "dft", "known_error": "On 20 ferromagnetic metals in our tests, given their measured structures and orders, it had the measured easy direction for 16 and the anisotropy constant within a factor of two for 10, but another order can reverse its sign. r²SCAN has no unique form for spins that can tilt. On 60 random magnets with small cells, in the DFT code but with smearing, older PAW data and coarser k-meshes, the spin–orbit part in its multicollinear form, which we trust less, differed from the projected form's by a median of 21%, and had the other sign for 6. In the projected form, second variation came within 10% of self-consistent runs for 56 of the 58 of those that had both."}, "notes": ["In the calculated order, spins are opposed in all of the Fe–Fe pairs at 4.09 Å and in none at 5.79 Å. The real crystal's pattern can be another.", "The anisotropy is for 0 K, and includes the dipolar energy. We haven't tested the orbital moments against measurements.", "The remaining notes are on the crystal's structure and ground state.", "r²SCAN puts the magnetic metals Cr, Fe and Co too low in energy beside many of their compounds, so one that has been made can seem unstable, most of all where that element is among its competing phases.", "r²SCAN can give a metal moments that are too large, or that the real one lacks, and can choose the wrong order."], "values": {"anisotropy_constant_MJ_per_m3": -0.24, "anisotropy_energy_meV_per_magnetic_atom": -0.27, "easy_plane_at_right_angles_to": "c", "direction_is_clear_of_the_k_point_error": true, "orbital_moments_μB": {"spins along c": {"Zr": -0.002, "Fe": 0.05}, "spins along a": {"Zr": -0.004, "Fe": 0.052}}}, "structure": {"cell": {"a": 4.093, "c": 10.806}, "sites": [["Zr", "2g", 0, 0, 0.3118], ["Fe", "1a", 0, 0, 0], ["Ga", "2e", 0, 0.5, 0.5], ["Ga", "2h", 0.5, 0.5, 0.3095], ["Ga", "4i", 0, 0.5, 0.1208]], "relaxed_in": "r²SCAN", "starting_structure": "a calculated one, made by putting other elements into a structure from the Materials Project or the Crystallography Open Database and relaxing it with the learned potential PET-OMat"}, "ground_state": {"method": "r²SCAN", "program": "dft", "energy_above_hull_meV_per_atom": 19, "magnetic_order": "antiferromagnetic"}, "notes_on_the_results": {"notes": ["Spin–orbit coupling is added to the collinear state by second variation. In r²SCAN the spin moments within atomic spheres are Zr ±0.03, Fe ±1.58 μB.", "The spins lie in the plane at right angles to c. Along c they cost 0.270 meV per magnetic atom more, so K = −0.239 MJ/m³, to within about 0.012 from the k-points and how they are summed.", "In meV per magnetic atom, the energy along a less that along c is made of −0.284 from spin–orbit coupling in second variation with smearing, +0.011 from removing the smearing and +0.004 from the dipolar fields between the atoms (without a sample's shape). Half the change in each element's spin–orbit energy is Zr −0.026, Fe −0.145, Ga −0.110. That splits what two elements cause together equally between them, and would add up to the first part if second order were exact.", "Orbital moments are means over a site's atoms, projected on orthogonalised (Löwdin) atomic orbitals, in second variation, and positive where parallel to the atom's spin.", "The dipolar part is summed over the spin density of the run without spin–orbit coupling. It leaves out each atom's field on itself, taking an atom to be all the points that lie nearest to it. With touching spheres as the atoms, it would be +0.005 meV per magnetic atom, in place of +0.004.", "In its projected form, r²SCAN sees the spin density only along the direction that is being tested, so a tilt of the spins away from that direction has no exchange field.", "The finest k-mesh has 1,176 points. The directions' energies are summed on it by tetrahedra, which have no smearing but converge more slowly with the k-mesh. The density, the spin and orbital moments and the elements' shares have a Gaussian smearing of 0.1 eV. The PAW data and the cutoff, of 561 eV, are the defaults of the DFT code."]}, "run_times": {"this_property": ["r²SCAN single point (22 atoms, 147 k-points, spin-polarised): 97 s on 8 vCPUs (Intel Xeon).", "NumPy and SciPy, dipolar sum over the spin density: 10 s on 8 vCPUs (Intel Xeon).", "r²SCAN single point with force-theorem magnetic anisotropy, continued from the converged state (22 atoms, 147 k-points, 1,176-point k-mesh for the non-self-consistent bands, spin-polarised): 5.6 min on 8 vCPUs (Intel Xeon).", "Together these used 59 vCPU-minutes."]}}